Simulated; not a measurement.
{"formula": "CsCeGeSe4", "space_group": "P2_1", "property": "refractive index and optical absorption", "method": {"name": "r²SCAN+rVV10 by independent particles, moved to HSE06's gap, without excitons, local fields, phonons or spin–orbit coupling", "program": "dft", "known_error": "We have no test on magnets, and in our tests on 54 other crystals with direct gaps over 1.2 eV, it missed the refractive index measured below the gap by 3% on average."}, "notes": ["Spin–orbit coupling, which is left out, splits a partly filled f shell, and may change the gap and this spectrum markedly.", "The onsets share the error of HSE06's gap. We have no test on such magnets, and in our tests on 44 magnetic insulators of 3d metals HSE06 missed the measured gap by 0.7 eV on average.", "Coordinates of k are in the reciprocal axes of the conventional cell.", "The remaining notes are on the crystal's structure and ground state.", "r²SCAN leaves the 4f electron of trivalent Ce at the Fermi level, which can make an insulator a metal. A partly filled 4f shell has several states in r²SCAN, and a calculation can end in one that is up to 0.1 eV per atom above the lowest.", "r²SCAN+rVV10 can choose the wrong magnetic order, or give one to a crystal that really has none."], "caution": "Some of these results are doubtful; see the notes after them.", "structure": {"cell": {"a": 6.807, "b": 7.117, "c": 9.708, "beta": 109.57}, "sites": [["Cs", "2a", 0.2434, 0, 0.438], ["Ce", "2a", 0.2652, 0.9792, 0.9481], ["Ge", "2a", 0.2958, 0.516, 0.1743], ["Se", "2a", 0.078, 0.5691, 0.9315], ["Se", "2a", 0.1018, 0.51, 0.3317], ["Se", "2a", 0.4557, 0.2602, 0.7829], ["Se", "2a", 0.4998, 0.2414, 0.2032]], "relaxed_in": "r²SCAN+rVV10", "starting_structure": "a calculated one from the Open Quantum Materials Database"}, "values": {"refractive_index_at_long_wavelengths": 2.21, "electronic_permittivity": 4.9, "refractive_index_at_589_nm": 2.31, "refractive_index_at_589_nm_by_polarisation": {"nearly perpendicular to the ab plane": 2.23, "along b": 2.33, "at 7° from a": 2.35}, "birefringence_at_long_wavelengths": 0.099, "birefringence_at_589_nm": 0.127, "abbe_number": null, "onset_of_direct_absorption_at_1_per_μm_eV": 2.67, "onset_above_band_gap_eV": 0.16, "onset_of_direct_absorption_at_10_per_μm_eV": 4.15, "direct_absorption_at_589_nm_per_μm": 0, "efficiency_of_an_ideal_solar_cell_0.5_μm_thick_by_direct_absorption_percent": 5.4}, "ground_state": {"method": "r²SCAN+rVV10", "program": "dft", "energy_above_hull_meV_per_atom": 0, "magnetic_order": "ferromagnetic", "kind_of_order_is_decided_in_this_method": false}, "notes_on_the_results": {"notes": ["Every transition is moved up by 1.71 eV, which makes the least direct gap 2.63 eV, as in HSE06. The band gap in HSE06 is 2.52 eV, and without phonons nothing is absorbed between the two.", "The transition across r²SCAN+rVV10's least direct gap, at a point near k = (0.11, 0, 0.28), is forbidden or nearly so: its Kane energy 2|p|²/m is under 0.01 eV. The first transition at that point whose mean Kane energy is 1 eV or more lies 1.61 eV higher.", "Some polarisation reaches 1 per μm at 2.65 eV, but from 3.50 to 3.68 eV none does, and only at 3.93 eV do they all. The first polarisation lies along b and the last nearly perpendicular to the ab plane, 90° apart. In between, the strongest absorption falls back to 0.48 per μm, at 2.93 eV.", "Up to 10 eV, the mean ε₂, smoothed by 0.1 eV, has a peak of 9.8 at 7.7 eV.", "The mean index rises by 0.0881 from 656 to 486 nm, for an Abbe number of 14.8, which doesn't count, since the crystal absorbs at or near those wavelengths.", "Sunlight (AM1.5G) offers 6.0 mA/cm² above the band gap of 2.52 eV, of which a film 500 nm thick on a mirror, with no reflection at its front, absorbs 2.7 by direct transitions. With only the radiative loss of a perfect absorber with that gap, a film's efficiency would be 5.4%. That is as uncertain as the absorption near the edge.", "The shift exceeds the gap that it corrects, so the strength of the absorption near the edge is uncertain. Where that absorption is strong, the index is uncertain too, even at long wavelengths. In a magnet one shift for all transitions is crude, and those within an ion's own shell, which colour many such crystals, are missing. r²SCAN+rVV10 misplaces the f levels of Ce, so the transitions from or to them are unreliable.", "A weaker band lies below the main absorption, and the onset at 1 per μm may be either's.", "The remaining notes are on the crystal's structure and ground state.", "The magnetic order is undecided, since the lowest states are too close to rank with confidence.", "The gap depends on the order: in r²SCAN+rVV10 and on the same k-points, another state, with opposed spins and no net moment, has a gap that is 0.06 eV wider.", "Beside the open 4f shell of trivalent Ce, the gap in r²SCAN+rVV10 usually opens at the 4f levels, and one of this size was typically a third of HSE06's in our tests."]}, "run_times": {"this_property": ["HSE06 single point with band energies, with its SCF unconverged, 2 runs (14 atoms, 3×3×3 k-mesh, bands at 8 k-points, spin-polarised): 4.5 to 4.7 min each on 16 vCPUs (Intel Xeon).", "PBEsol+U single point, 2 runs (14 atoms, 6 k-points, spin-polarised): 48 s to 5.7 min each on 4 vCPUs (Intel Xeon).", "PBEsol+U search for the lowest filling of the orbitals (14 atoms, 6 k-points, spin-polarised, light settings): 99 s on 4 vCPUs (Intel Xeon).", "HSE06 single point with band energies (14 atoms, 3×3×3 k-mesh, bands at 8 k-points, spin-polarised): 22 min on 32 vCPUs (Intel Xeon).", "r²SCAN+rVV10 single point with independent-particle optics, 2 runs (14 atoms, 96 k-points, spin-polarised): 11 min (1 k-point for the optics, 47 empty bands) and 54 min (101 empty bands, k·p interpolation between the k-points) on 16 vCPUs (Intel Xeon).", "Together these used 32 vCPU-hours."]}}